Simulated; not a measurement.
{"title": "H₂(g) + Cl* → H* + HCl(g), at a surface Ga atom on GaSb(110)", "sort": "exchange with a surface group", "process": "epitaxy on GaSb from the vapour, or its doping, pretreatment or contamination", "equation": "H₂(g) + Cl* → H* + HCl(g)", "surface": "GaSb(110): unreconstructed, and the face of cleavage rather than the usual one of growth. It is clean but for the reacting site. The site is two bonded surface atoms (Ga and Sb), of which the first bears Cl and the second H. The step takes place at the first of those two atoms. In the equation, * marks a group on the surface.", "molecules": ["hydrogen"], "series": [{"series": "exchange with a surface group, as the reaction changes (crystal: GaSb; face: (110); cover of the other sites: none; other atom's group: H; at a surface Ga atom)", "what_changes": "the reaction", "here": "H₂(g) + Cl* → H* + HCl(g)"}, {"series": "exchange with a surface group, as the crystal changes (reaction: H₂(g) + Cl* → H* + HCl(g); face: (110); cover of the other sites: none; other atom's group: H)", "what_changes": "the crystal", "here": "GaSb, at a surface Ga atom"}], "method": {"slab": "The slab has 5 atomic layers, and was built at the bulk's r²SCAN+rVV10 lattice constants. Its lowest layer is held, as is the underside's ending of H. The top's reconstruction and cover were chosen, and weren't tested against others. For this record DFT relaxed all but the 24 held atoms of the slab's 74 (Ga₃₀Sb₃₀H₁₃Cl), in a periodic cell of 12.95 by 12.21 Å at 90° (1.58 nm²) that is 30 Å high.", "dft": "Plane-wave PAW DFT in our DFT code, with a cutoff of 510 eV (around which the plane waves fade out), a 2×2 mesh of k-points shifted from Γ by 0.5 and 0.5 of a step, Gaussian smearing of 0.02 eV and a dipole correction. Each gas is one molecule in a box, at the same cutoff. Structures were converged on r²SCAN+rVV10's own forces, to 0.03 eV/Å unless a doubt says otherwise, by our optimiser, in which a learned potential only chooses the next point. Each energy is then a single point with a search for lower electronic states, magnetic ones included. The values in HSE06-D3(BJ), rev-vdW-DF2, RPBE and ωB97M-V are such single points on r²SCAN+rVV10's structures, and not those methods' own minima or saddles. RPBE has no dispersion term, so can put a state that dispersion binds, as it does a large adsorbed molecule, far too high.", "search": "Paths were searched with the potential PET-MAD (PET-MAD-S 1.6, learned from r²SCAN without spin), with D3(BJ) added. From 3 choices of reacting atoms it relaxed 97 poses with the bonds half made, tried to climb from 3 of them to saddles, and drove the bonds from 10 other starts, and found 12 paths, repeats included. A first search, which drew the gas to the group's own site, gave a higher path. This one drew it to the bare atoms beside that site. 3 of the lowest paths were then tried in DFT. The record gives one that runs downhill from the gas if there is one, and otherwise the lowest, preferring those without side reactions. Each saddle has a negative curvature in DFT, and was followed down on both sides. A lower path, or another reaction altogether, may exist. Any barrier between the gas and the path's start wasn't searched for in DFT.", "zero_point_terms": "They are harmonic, from the vibrations of 11 atoms at and around the reacting bonds, with all the others held. Each is for r²SCAN+rVV10's own states, and needn't suit a method whose value is between others.", "warnings": "The optimiser's points go through the program's interface for dynamics, which can warn of a trajectory's energy whenever the search jumps to an unrelated structure. A real change of electronic state at a given structure shows against its single point, and is then listed as a doubt."}, "known_errors": ["This sort of step hasn't been checked against measurements. Where 17 of our saddles' energies from the gas were set against experiments, mostly for small molecules on silicon and metals, r²SCAN+rVV10 was off by 0.38 eV on average (70% of their mean size), and too low in 16. On the same structures the error was 0.30 eV (55%) in rev-vdW-DF2, 0.28 eV (51%) in RPBE.", "In 94 random steps of this kind, a second search with two to four times the tries found a path more than 0.1 eV lower, or one with no barrier, in 6, where barriers averaged 1.0 eV. Six slower ones hadn't ended, and neither search can find a mechanism that wasn't among its routes.", "On our structures, mostly of non-metals, VASP's single points repeated 133 of r²SCAN+rVV10's barriers to 0.008 eV on average (1% of their mean size), and 159 reaction energies to 0.012 eV (1%). A finer k-mesh moved such values by under 0.01 eV on average (under 1%), and by 0.17 eV at most.", "Energies are electronic ones, extrapolated to no smearing, with no zero-point, thermal or entropy terms and no spin–orbit coupling. They hold for this slab and coverage, and the slab's size wasn't varied for this case."], "reacting_bonds": {"site_and_mechanism": "the molecule's H atom bonds to the surface group's Cl atom, and the rest of the molecule stays on the surface", "bonds_to_form": ["H76–Cl74"], "bonds_to_break": ["H75–H76"], "pairs_that_the_search_drew_together": ["H75–Ga7"], "bonds_free_to_break_or_stay": ["Ga8–Cl74"]}, "outcome": "One saddle was found on the path. The path's largest rise is from the path's start to the products apart.", "values": [{"quantity": "barrier", "definition": "The energy of the saddle less that of the path's start.", "eV": {"r²SCAN+rVV10": 0.93, "HSE06-D3(BJ)": 0.94, "rev-vdW-DF2": 0.94, "RPBE": 1.02, "ωB97M-V": 1.07}, "agreement": "The slab's 4 methods with dispersion span 0.14 eV, or 15% of r²SCAN+rVV10's value.", "zero_point_term_to_add_eV": {"r²SCAN+rVV10": -0.02}}, {"quantity": "saddle's energy from the gas", "definition": "The energy of the saddle less that of the reactants apart. It's negative where the saddle lies below the gas's level.", "eV": {"r²SCAN+rVV10": 0.84, "HSE06-D3(BJ)": 0.81, "rev-vdW-DF2": 0.87, "RPBE": 1.07, "ωB97M-V": 0.93}, "agreement": "The slab's 4 methods with dispersion agree on the sign, and span 0.12 eV, or 14% of r²SCAN+rVV10's value. RPBE, without dispersion, has the same sign as r²SCAN+rVV10.", "zero_point_term_to_add_eV": {"r²SCAN+rVV10": 0.05}}, {"quantity": "reverse barrier", "definition": "The energy of the saddle less that of the path's end.", "eV": {"r²SCAN+rVV10": 0.2, "HSE06-D3(BJ)": 0.23, "rev-vdW-DF2": 0.17, "RPBE": 0.19, "ωB97M-V": 0.3}, "agreement": "The slab's 4 methods with dispersion span 0.13 eV, or 65% of r²SCAN+rVV10's value.", "zero_point_term_to_add_eV": {"r²SCAN+rVV10": -0.04}}, {"quantity": "largest rise", "definition": "Each method's own largest rise from one state to a later one, between the reactants and the products, among the states that it calculated. In r²SCAN+rVV10 it's from the path's start to the products apart.", "eV": {"r²SCAN+rVV10": 1.25, "HSE06-D3(BJ)": 1.28, "rev-vdW-DF2": 1.21, "RPBE": 1.07, "ωB97M-V": 1.24}, "agreement": "The slab's 4 methods with dispersion span 0.07 eV, or 6% of r²SCAN+rVV10's value.", "zero_point_term_to_add_eV": {"r²SCAN+rVV10": 0.0}}, {"quantity": "adsorption energy", "definition": "The energy of the path's start less that of the reactants apart. It's negative where the gas binds, before it reacts. Only places near the reacting sites were searched.", "eV": {"r²SCAN+rVV10": -0.09, "HSE06-D3(BJ)": -0.13, "rev-vdW-DF2": -0.07, "RPBE": 0.05, "ωB97M-V": -0.14}, "agreement": "The slab's 4 methods with dispersion agree on the sign, and span 0.07 eV. RPBE, without dispersion, has the opposite sign to r²SCAN+rVV10.", "zero_point_term_to_add_eV": {"r²SCAN+rVV10": 0.07}}, {"quantity": "reaction energy", "definition": "The energy of the products apart less that of the reactants apart. It's negative where the step releases energy. The surface after was relaxed from this path's end, and may not be in its lowest form.", "eV": {"r²SCAN+rVV10": 1.16, "HSE06-D3(BJ)": 1.15, "rev-vdW-DF2": 1.14, "RPBE": 0.92, "ωB97M-V": 1.1}, "agreement": "The slab's 4 methods with dispersion agree on the sign, and span 0.06 eV, or 5% of r²SCAN+rVV10's value. RPBE, without dispersion, has the same sign as r²SCAN+rVV10.", "zero_point_term_to_add_eV": {"r²SCAN+rVV10": 0.06}}, {"quantity": "reaction energy before anything leaves", "definition": "The energy of the path's end less that of the reactants apart.", "eV": {"r²SCAN+rVV10": 0.64, "HSE06-D3(BJ)": 0.58, "rev-vdW-DF2": 0.71, "RPBE": 0.88, "ωB97M-V": 0.64}, "agreement": "The slab's 4 methods with dispersion agree on the sign, and span 0.13 eV, or 20% of r²SCAN+rVV10's value. RPBE, without dispersion, has the same sign as r²SCAN+rVV10.", "zero_point_term_to_add_eV": {"r²SCAN+rVV10": 0.08}}, {"quantity": "desorption energy of what leaves", "definition": "The energy of the products apart less that of the path's end. It includes the surface's relaxation afterwards, and no barrier to it was searched for.", "eV": {"r²SCAN+rVV10": 0.52, "HSE06-D3(BJ)": 0.57, "rev-vdW-DF2": 0.44, "RPBE": 0.04, "ωB97M-V": 0.47}, "agreement": "The slab's 4 methods with dispersion agree on the sign, and span 0.13 eV, or 25% of r²SCAN+rVV10's value. RPBE, without dispersion, has the same sign as r²SCAN+rVV10.", "zero_point_term_to_add_eV": {"r²SCAN+rVV10": -0.02}}], "rate_constants": {"about": "log₁₀ of rates in s⁻¹ over one saddle at one site, by harmonic transition-state theory. Each takes its method's energies, and r²SCAN+rVV10's quantum vibrations of the atoms that the zero-point terms cover, with those under 50 cm⁻¹ raised to that. The spread is that of the methods with dispersion. It isn't the whole error, since tunnelling, other paths, anharmonic motion and the other atoms' entropy are left out. None is given where a barrier is too low for the theory, or from a molecule that the method binds by under 3kT. They haven't been checked against measurements, and aren't rates of growth or etching.", "tables": [{"of": "From the gas over the saddle. It's for a free site and an ideal gas at 1 Torr, and holds while adsorbed molecules mostly desorb again. None is given where they would mostly fill the site. The products lie above this saddle, so the whole step can be far slower.", "rates": [{"celsius": 400, "log10_per_second": {"r²SCAN+rVV10": -2.9, "HSE06-D3(BJ)": -2.7, "rev-vdW-DF2": -3.2, "RPBE": -4.7, "ωB97M-V": -3.7}, "spread_in_decades": 1.0}, {"celsius": 550, "log10_per_second": {"r²SCAN+rVV10": -1.8, "HSE06-D3(BJ)": -1.6, "rev-vdW-DF2": -2.0, "RPBE": -3.2, "ωB97M-V": -2.4}, "spread_in_decades": 0.8}, {"celsius": 700, "log10_per_second": {"r²SCAN+rVV10": -1.0, "HSE06-D3(BJ)": -0.8, "rev-vdW-DF2": -1.2, "RPBE": -2.2, "ωB97M-V": -1.5}, "spread_in_decades": 0.7}]}, {"of": "Backwards from the path's end over the saddle. The molecule can desorb instead, so this doesn't rank gases by how readily they react.", "rates": [{"celsius": 400, "log10_per_second": {"r²SCAN+rVV10": 11.0, "HSE06-D3(BJ)": 10.8, "rev-vdW-DF2": 11.2, "RPBE": null, "ωB97M-V": 10.2}, "spread_in_decades": 1.0}, {"celsius": 550, "log10_per_second": {"r²SCAN+rVV10": 11.2, "HSE06-D3(BJ)": 11.0, "rev-vdW-DF2": 11.4, "RPBE": null, "ωB97M-V": 10.6}, "spread_in_decades": 0.8}, {"celsius": 700, "log10_per_second": {"r²SCAN+rVV10": 11.4, "HSE06-D3(BJ)": 11.2, "rev-vdW-DF2": 11.5, "RPBE": null, "ωB97M-V": 10.8}, "spread_in_decades": 0.7}]}]}, "notes": ["A separate search over sites and conformers found no product of this equation alone that lies more than 0.05 eV below this path's."], "states": {"about": "All of these are r²SCAN+rVV10's, unless a key names another method. An atom's number is its place in the cell, and a bonded neighbour is any atom within about 1.3 times the sum of the covalent radii, which at a saddle can be a mere contact. Energies count from the surface before the step, with any arriving gas far away. An imaginary wavenumber is from DFT's curvature along a direction that the optimiser's model gave, so its size is a lower limit. Stiff vibrations are the harmonic ones above 1300 cm⁻¹, of the atoms around the reacting bonds alone. A slab's gap and edges are those of the whole thin slab at its k-points, surface states and underside included, so they aren't the material's own. Those points omit Γ, so they can overstate even the slab's gap, and serve only to compare states. Where a molecule has no bound empty level, its LUMO is a state of its box. The dipole is the whole cell's, and is positive where its positive end is on top.", "in_order": [{"state": "the surface before the step", "is": "a minimum", "lengths_Å": {"Ga8–Cl74": 2.2}, "stiff_vibrations_per_cm": [1934], "bonded_neighbours_Å": {"Ga7": "Sb6 2.58, Sb19 2.59, Sb4 2.64", "Ga8": "Cl74 2.20, Sb5 2.63, Sb20 2.64, Sb4 2.73", "Cl74": "Ga8 2.20"}, "bader_charges_e": {"Ga7": 0.35, "Ga8": 0.71, "Cl74": -0.64}, "gap_eV": {"r²SCAN+rVV10": 1.38, "HSE06-D3(BJ)": 1.74}, "band_edges_from_the_vacuum_eV": {"r²SCAN+rVV10": {"highest_filled": -5.27, "lowest_empty": -3.89}, "HSE06-D3(BJ)": {"highest_filled": -5.43, "lowest_empty": -3.69}}, "dipole_e_Å": -0.17}, {"state": "the arriving gas", "is": "a molecule of H₂", "lengths_Å": {"H75–H76": 0.74}, "stiff_vibrations_per_cm": [4431], "bonded_neighbours_Å": {"H75": "H76 0.74", "H76": "H75 0.74"}, "bader_charges_e": {"H75": 0.0, "H76": 0.0}, "homo_lumo_gap_eV": {"r²SCAN+rVV10": 10.91, "HSE06-D3(BJ)": 11.48}}, {"state": "the path's start", "is": "a minimum", "energy_eV": -0.09, "lengths_Å": {"H76–Cl74": 3.74, "H75–H76": 0.75, "H75–Ga7": 2.7, "Ga8–Cl74": 2.2}, "stiff_vibrations_per_cm": [1935, 4313], "bonded_neighbours_Å": {"Ga7": "Sb6 2.59, Sb19 2.60, Sb4 2.64", "Ga8": "Cl74 2.20, Sb5 2.63, Sb20 2.64, Sb4 2.72", "Cl74": "Ga8 2.20", "H75": "H76 0.75", "H76": "H75 0.75"}, "bader_charges_e": {"Ga7": 0.38, "Ga8": 0.71, "Cl74": -0.64, "H75": -0.02, "H76": 0.01, "sum over the atoms from the gas": -0.01}, "gap_eV": {"r²SCAN+rVV10": 1.41, "HSE06-D3(BJ)": 1.76}, "dipole_e_Å": -0.12}, {"state": "the saddle", "is": "a saddle", "energy_eV": 0.84, "lengths_Å": {"H76–Cl74": 1.43, "H75–H76": 1.26, "H75–Ga7": 1.65, "Ga8–Cl74": 2.67}, "angles_deg": {"H75–H76–Cl74": 177, "Ga8–Cl74–H76": 101}, "imaginary_wavenumber_per_cm": 225, "stiff_vibrations_per_cm": [1732, 1933], "bonded_neighbours_Å": {"Ga7": "H75 1.65, Sb19 2.63, Sb6 2.66, Sb4 2.67", "Ga8": "Sb20 2.62, Sb5 2.64, Sb4 2.64, Cl74 2.67", "Cl74": "H76 1.43, Ga8 2.67", "H75": "Ga7 1.65", "H76": "Cl74 1.43"}, "bader_charges_e": {"Ga7": 0.54, "Ga8": 0.47, "Cl74": -0.46, "H75": -0.38, "H76": 0.35}, "gap_eV": {"r²SCAN+rVV10": 1.43, "HSE06-D3(BJ)": 1.79}, "dipole_e_Å": 0.03}, {"state": "the path's end", "is": "a minimum", "energy_eV": 0.64, "lengths_Å": {"H76–Cl74": 1.35, "H75–H76": 3.51, "H75–Ga7": 1.56, "Ga8–Cl74": 2.69}, "stiff_vibrations_per_cm": [1908, 1930, 1960], "bonded_neighbours_Å": {"Ga7": "H75 1.56, Sb6 2.64, Sb19 2.65, Sb4 2.71", "Ga8": "Sb20 2.61, Sb5 2.62, Sb4 2.65, Cl74 2.69", "Cl74": "H76 1.35, Ga8 2.69", "H75": "Ga7 1.56", "H76": "Cl74 1.35"}, "bader_charges_e": {"Ga7": 0.59, "Ga8": 0.46, "Cl74": -0.39, "H75": -0.36, "H76": 0.31}, "gap_eV": {"r²SCAN+rVV10": 1.43, "HSE06-D3(BJ)": 1.78}, "dipole_e_Å": 0.04}, {"state": "the surface after the step", "is": "a minimum", "lengths_Å": {"H75–Ga7": 1.56}, "stiff_vibrations_per_cm": [1919, 1930], "bonded_neighbours_Å": {"Ga7": "H75 1.56, Sb6 2.64, Sb19 2.65, Sb4 2.73", "Ga8": "Sb5 2.59, Sb20 2.60, Sb4 2.64", "H75": "Ga7 1.56"}, "bader_charges_e": {"Ga7": 0.59, "Ga8": 0.35, "H75": -0.35}, "gap_eV": {"r²SCAN+rVV10": 1.39, "HSE06-D3(BJ)": 1.74}, "band_edges_from_the_vacuum_eV": {"r²SCAN+rVV10": {"highest_filled": -5.08, "lowest_empty": -3.69}, "HSE06-D3(BJ)": {"highest_filled": -5.22, "lowest_empty": -3.48}}, "dipole_e_Å": 0.02}, {"state": "the leaving gas", "is": "a molecule of HCl", "lengths_Å": {"H76–Cl74": 1.28}, "stiff_vibrations_per_cm": [2969], "bonded_neighbours_Å": {"Cl74": "H76 1.28", "H76": "Cl74 1.28"}, "bader_charges_e": {"Cl74": -0.29, "H76": 0.29}, "homo_lumo_gap_eV": {"r²SCAN+rVV10": 7.77, "HSE06-D3(BJ)": 8.29}}]}, "structures": {"about": "Positions in Å of the reacting groups and the atoms that hold them, with the vacuum along +z. The slab is periodic in its plane, so two bonded atoms may be printed a cell apart. The minima and saddles are r²SCAN+rVV10's.", "the path's start": "Sb4 2.21 4.60 15.86; Sb5 6.48 4.24 16.33; Sb6 -2.20 4.24 16.33; Ga7 -0.18 5.67 15.55; Ga8 4.54 5.99 16.00; Sb19 -0.01 7.60 13.81; Sb20 4.34 7.53 13.86; Cl74 4.29 7.27 17.77; H75 -0.20 7.30 17.71; H76 0.55 7.25 17.69", "the saddle": "Sb4 2.12 4.39 15.68; Sb5 6.48 4.31 16.37; Sb6 -2.10 4.35 16.38; Ga7 -0.02 5.96 15.98; Ga8 4.38 5.76 15.72; Sb19 0.01 7.54 13.87; Sb20 4.31 7.59 13.85; Cl74 3.26 7.05 17.78; H75 0.64 6.83 17.23; H76 1.88 6.93 17.45", "the path's end": "Sb4 2.07 4.61 15.85; Sb5 6.46 4.30 16.34; Sb6 -2.15 4.28 16.32; Ga7 -0.21 6.06 16.10; Ga8 4.42 5.80 15.68; Sb19 -0.02 7.50 13.88; Sb20 4.32 7.59 13.79; Cl74 4.00 7.45 17.76; H75 0.00 6.98 17.34; H76 3.20 8.41 17.24"}, "run_times": ["relaxations with the learned potential PET-MAD and D3(BJ) (74 atoms): 20 s on 8 vCPUs (Intel Xeon).", "search for the step's paths with the learned potential PET-MAD and D3(BJ), 2 runs (76 atoms): 1,602 to 1,620 s each on 16 vCPUs (AMD EPYC).", "r²SCAN+rVV10 relaxation in our DFT code, with the learned potential PET-MAD choosing the steps, 16 runs (74 to 76 atoms): 59 to 500 s each on 16 vCPUs (AMD EPYC, Intel Xeon).", "r²SCAN+rVV10 single point in our DFT code, with a search for lower electronic states, 22 runs (74 to 76 atoms): 112 to 462 s each on 16 vCPUs (AMD EPYC, Intel Xeon, Intel Xeon 6975P-C).", "r²SCAN+rVV10 relaxation of a molecule in our DFT code, with the learned potential PET-MAD choosing the steps, 3 runs (2 atoms): 15 to 31 s each on 8 vCPUs (AMD EPYC, Intel Xeon).", "r²SCAN+rVV10 single point of a molecule in our DFT code, with a search for lower electronic states, 3 runs (2 atoms): 16 to 21 s each on 8 vCPUs (AMD EPYC, AMD EPYC 9755, Intel Xeon).", "r²SCAN+rVV10 search for saddles and their ends in our DFT code, with the learned potential PET-MAD choosing the steps, 2 runs (76 atoms): 1,801 to 2,056 s each on 16 vCPUs (Intel Xeon).", "rev-vdW-DF2 single point of a molecule in our DFT code, with a search for lower electronic states, 3 runs (2 atoms): 9 to 28 s each on 8 vCPUs (AMD EPYC, AMD EPYC 9755, Intel Xeon).", "RPBE single point of a molecule in our DFT code, with a search for lower electronic states, 3 runs (2 atoms): 6 to 17 s each on 8 vCPUs (AMD EPYC, AMD EPYC 9755, Intel Xeon).", "HSE06-D3(BJ) single point of a molecule in our DFT code, with a search for lower electronic states, 3 runs (2 atoms): 9 to 24 s each on 8 vCPUs (AMD EPYC, AMD EPYC 9755, Intel Xeon).", "ωB97M-V single point of a molecule in our DFT code, with a search for lower electronic states, 3 runs (2 atoms): 22 to 51 s each on 8 vCPUs (AMD EPYC, AMD EPYC 9755, Intel Xeon).", "rev-vdW-DF2 single point in our DFT code, with a search for lower electronic states, 2 runs (74 atoms): 92 to 207 s each on 16 vCPUs (AMD EPYC, Intel Xeon).", "RPBE single point in our DFT code, with a search for lower electronic states, 2 runs (74 atoms): 157 to 209 s each on 16 vCPUs (Intel Xeon).", "HSE06-D3(BJ) single point in our DFT code, with a search for lower electronic states (74 atoms): 1,069 s on 16 vCPUs (Intel Xeon).", "a run of our DFT code that needed more memory, 3 runs (74 atoms): 913 to 1,991 s each on 16 vCPUs (AMD EPYC, Intel Xeon).", "ωB97M-V single point in our DFT code, with a search for lower electronic states, 2 runs (74 atoms): 81 to 98 s each on one H100.", "rev-vdW-DF2 single points on 4 structures in our DFT code, with a search for lower electronic states, 2 runs (76 atoms): 422 to 796 s each on 16 vCPUs (AMD EPYC, Intel Xeon).", "RPBE single points on 4 structures in our DFT code, with a search for lower electronic states, 2 runs (76 atoms): 418 to 517 s each on 16 vCPUs (AMD EPYC, AMD EPYC 9755).", "HSE06-D3(BJ) single points on 4 structures in our DFT code, with a search for lower electronic states, 2 runs (76 atoms): 3,221 to 3,396 s each on 16 vCPUs (AMD EPYC).", "ωB97M-V single points on 4 structures in our DFT code, with a search for lower electronic states (76 atoms): 306 s on one H100.", "r²SCAN+rVV10 force constants by finite differences in our DFT code, 10 runs (74 to 76 atoms): 575 to 3,798 s each on 16 vCPUs (AMD EPYC, Intel Xeon, Intel Xeon 6975P-C).", "r²SCAN+rVV10 force constants by finite differences in our DFT code, 3 runs (2 atoms): 22 to 47 s each on 8 vCPUs (AMD EPYC, AMD EPYC 9755, Intel Xeon).", "HSE06-D3(BJ) single point in our DFT code, with a search for lower electronic states (74 atoms): 36 s on one H100.", "ωB97M-V single points on 4 structures in our DFT code, with a search for lower electronic states (76 atoms): 9,269 s on 32 vCPUs (Intel Xeon).", "search for the lowest product with the learned potential PET-MAD and D3(BJ) (76 atoms): 80 s on 16 vCPUs (Intel Xeon)."]}